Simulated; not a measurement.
{"series": "Ge adatoms on faces of Al", "what_changes": "the face", "about": "These values are gathered from the members' own records, and the series may have further members that aren't given here. A pair of members is compared in the methods that have both. The methods disagree on it if two put it in opposite orders, each by more than any stated margin, and it's otherwise too close to tell if one is within that margin. Signs are counted likewise. A percentage is null where the mean size is within the margin. Agreement between methods doesn't show that they're right.", "quantities": [{"quantity": "barrier for hopping, in the easiest direction, in eV", "methods_and_checks": ["Plane-wave PAW in the DFT code. Sites and paths were searched on a learned potential that was corrected to each member's first method, and were converged in every semilocal one, while any hybrid's values are single points. A barrier for hopping is the highest saddle on the lowest route that was found from the adatom's lowest site to a copy of it, less that site's energy. On flat faces, mostly of metals, r²SCAN+rVV10's barriers have a median error of 26% against 87 measurements, which misses our mark of 20%."], "members": [{"member": "Al(100)", "r²SCAN+rVV10": 0.87, "PBEsol": 0.79, "RPBE": 0.725}, {"member": "Al(110)", "note": "Its own record lists a doubt.", "r²SCAN+rVV10": 0.745, "PBEsol": 0.691, "RPBE": 0.658}, {"member": "Al(111)", "note": "Its own record lists a doubt.", "r²SCAN+rVV10": 0.052, "PBEsol": 0.037, "RPBE": 0.05}], "agreement": {"margin": 0.02, "all methods": {"on_each_member's_sign": {"agree": 3, "disagree": 0}, "on_each_pair's_order": {"agree": 3, "disagree": 0}}, "PBEsol against r²SCAN+rVV10": {"on_each_member's_sign": {"agree": 3, "disagree": 0}, "on_each_pair's_order": {"agree": 3, "disagree": 0}, "mean_difference": -0.0497, "mean_absolute_difference_as_percent_of_the_mean_size": 8.9, "mean_absolute_difference_in_changes_between_members_as_percent_of_their_mean_size": 7.9}, "RPBE against r²SCAN+rVV10": {"on_each_member's_sign": {"agree": 3, "disagree": 0}, "on_each_pair's_order": {"agree": 3, "disagree": 0}, "mean_difference": -0.078, "mean_absolute_difference_as_percent_of_the_mean_size": 14.0, "mean_absolute_difference_in_changes_between_members_as_percent_of_their_mean_size": 17.5}}}, {"quantity": "barrier for exchange with a surface atom, in eV", "methods_and_checks": ["Plane-wave PAW in the DFT code. Sites and paths were searched on a learned potential that was corrected to each member's first method, and were converged in every semilocal one, while any hybrid's values are single points. In an exchange the adatom takes a surface atom's place, and that atom becomes the adatom. On flat faces, mostly of metals, r²SCAN+rVV10's barriers have a median error of 26% against 87 measurements, which misses our mark of 20%."], "members": [{"member": "Al(100)", "r²SCAN+rVV10": 0.835, "PBEsol": 0.621}, {"member": "Al(110)", "note": "Its own record lists a doubt.", "r²SCAN+rVV10": 0.938, "PBEsol": 0.829, "RPBE": 0.795}], "agreement": {"margin": 0.02, "all methods": {"on_each_member's_sign": {"agree": 2, "disagree": 0}, "on_each_pair's_order": {"agree": 1, "disagree": 0}}, "PBEsol against r²SCAN+rVV10": {"on_each_member's_sign": {"agree": 2, "disagree": 0}, "on_each_pair's_order": {"agree": 1, "disagree": 0}, "mean_difference": -0.161, "mean_absolute_difference_as_percent_of_the_mean_size": 18.2, "mean_absolute_difference_in_changes_between_members_as_percent_of_their_mean_size": 101.9}}}, {"quantity": "adsorption energy, in eV", "methods_and_checks": ["Plane-wave PAW in the DFT code. Sites and paths were searched on a learned potential that was corrected to each member's first method, and were converged in every semilocal one, while any hybrid's values are single points. An adsorption energy is from the clean slab and the free atom, and is negative where the atom binds. Against 26 measured adsorption energies of metal atoms, nearly all on metals, r²SCAN+rVV10's median error is 26% (0.53 eV; always guessing the measured median gives 15%), and it binds too strongly in 21. That misses our mark of 10%."], "members": [{"member": "Al(100)", "r²SCAN+rVV10": -4.345, "PBEsol": -4.488, "RPBE": -3.775}, {"member": "Al(110)", "note": "Its own record lists a doubt.", "r²SCAN+rVV10": -4.614, "PBEsol": -4.799, "RPBE": -3.984}, {"member": "Al(111)", "note": "Its own record lists a doubt.", "r²SCAN+rVV10": -3.816, "PBEsol": -4.019, "RPBE": -3.32}], "agreement": {"margin": 0.02, "all methods": {"on_each_member's_sign": {"agree": 3, "disagree": 0}, "on_each_pair's_order": {"agree": 3, "disagree": 0}}, "PBEsol against r²SCAN+rVV10": {"on_each_member's_sign": {"agree": 3, "disagree": 0}, "on_each_pair's_order": {"agree": 3, "disagree": 0}, "mean_difference": -0.177, "mean_absolute_difference_as_percent_of_the_mean_size": 4.2, "mean_absolute_difference_in_changes_between_members_as_percent_of_their_mean_size": 7.5}, "RPBE against r²SCAN+rVV10": {"on_each_member's_sign": {"agree": 3, "disagree": 0}, "on_each_pair's_order": {"agree": 3, "disagree": 0}, "mean_difference": 0.565, "mean_absolute_difference_as_percent_of_the_mean_size": 13.3, "mean_absolute_difference_in_changes_between_members_as_percent_of_their_mean_size": 16.8}}}]}